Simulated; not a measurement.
{"formula": "IrCuSn4", "space_group": "I4/mcm", "property": "plasma frequency and Fermi velocity", "method": {"name": "r²SCAN", "program": "The DFT code and BoltzTraP2 26.3.1", "known_error": "In our tests on 28 metals, its plasma frequencies missed the measured ones by 13% in the median and were mostly too high, most of all in the magnets Fe and FeSn, at 1.7 and 2.6 times the measured."}, "notes": ["BoltzTraP2 interpolated the bands from 4408 irreducible k-points. The sums over the Fermi surface are at 300 K, without spin–orbit coupling. The plasma frequency is Drude's, unscreened. All electrons are taken to have one mean free path λ, which isn't calculated. Correlations that make electrons heavier are left out.", "The remaining notes are on the crystal's structure and ground state.", "r²SCAN puts grey tin, the reference for Sn, about 0.1 eV per atom too far below white tin, the metal (against the real difference in Mehl et al., arXiv:2010.07168). So a metal's formation energy can be about 0.1 eV too high for each Sn atom, as our fit to measured intermetallics also finds, with a wide scatter. That changes its energy above the hull only where elemental Sn is a competing phase."], "structure": {"cell": {"a": 6.617, "c": 11.175}, "sites": [["Ir", "4a", 0, 0, 0.25], ["Cu", "4c", 0, 0, 0], ["Sn", "16l", 0.1575, 0.6575, 0.1326]], "relaxed_in": "r²SCAN", "starting_structure": "a calculated one from the Alexandria database"}, "values": {"plasma_frequency_eV": 2.36, "rms_fermi_velocity_1e5_m_per_s": 4.66, "resistivity_times_mean_free_path_1e-16_ohm_m2": 46.1, "lowest_plasma_frequency_eV": 1.98, "highest_plasma_frequency_eV": 2.99, "resistivity_times_mean_free_path_along_best_axis_1e-16_ohm_m2": 28.9, "resistivity_times_mean_free_path_along_worst_axis_1e-16_ohm_m2": 65.6}, "ground_state": {"method": "r²SCAN", "program": "dft", "energy_above_hull_meV_per_atom": 85, "magnetic_order": "none"}, "notes_on_the_results": {"notes": ["The plasma frequency is 1.98 eV in the ab plane and 2.99 along c, with a root mean square of 2.36. On their own k-mesh, these sums have 0.20 states per eV and atom at the Fermi level.", "The resistivity times λ is 65.6 × 10⁻¹⁶ Ω m² in the ab plane and 28.9 along c, with a harmonic mean of 46.1."]}, "run_times": {"this_property": ["r²SCAN single point with band energies (12 atoms, 200 k-points, bands at 40 k-points): 24 s on 4 vCPUs (Intel Xeon).", "r²SCAN single point with band energies, 14 runs (12 atoms, 200 k-points): from 23 s (bands at 219 k-points) to 95 s (bands at 1,102 k-points) on 16 vCPUs (Intel Xeon), summing to 12 min.", "BoltzTraP2, band interpolation and Boltzmann transport, 5 runs (12 atoms): from 6 s (7 bands, 40 irreducible k-points) to 28 s (7 bands, 1,452 irreducible k-points) on 4 vCPUs (AMD EPYC), summing to 63 s.", "BoltzTraP2, band interpolation and Boltzmann transport (12 atoms, 7 bands, 4,408 irreducible k-points): 86 s on 32 vCPUs (AMD EPYC).", "Together these used 4.0 vCPU-hours."]}}